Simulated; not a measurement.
{"formula": "Cs2ZnBr4", "space_group": "P2_1/m", "property": "relaxed structure and formation energy", "method": {"name": "r²SCAN+rVV10", "program": "dft"}, "notes": ["A learned potential took the relaxation's first steps, and DFT finished it. No distortion of lower symmetry was looked for, except any that an order of spins or orbitals brings, so the crystal may be unstable against one.", "The hull is built from a list of measured and predicted phases of these elements, in the same method. Most of those were relaxed by a learned potential and then loosely by DFT, which in a few left the potential's cell as it was.", "A label such as Cs1 counts that element's sites, in the structure's order.", "The formation energy is relative to bcc Cs, hcp Zn and solid Br₂.", "The gap of a halide in r²SCAN+rVV10 is typically 25 to 35% too narrow, by our tests."], "values": {"formation_energy_eV_per_atom": -1.678, "energy_above_hull_meV_per_atom": 0, "cohesive_energy_eV_per_atom": 2.99, "band_gap_eV": 4.33, "gap_is_direct": true, "least_direct_gap_eV": 4.33, "density_g_per_cm3": 4.19, "volume_Å3_per_atom": 36.87, "magnetic_order": "none", "dimensions_of_bonding": 3, "is_polar": false, "nearest_neighbours_Å": {"Zn–Br": 2.39, "Cs–Br": 3.52}, "neighbours": {"Cs1": "10 Br (8 at 3.66 to 3.80 and 2 at 4.53 Å) and 3 Zn (1 at 4.25 and 2 at 4.48 Å) [1 more Br at 5.03 Å]", "Cs2": "9 Br at 3.52 to 3.90 Å and 1 Zn at 3.85 Å", "Zn": "4 Br (1 at 2.39, 2 at 2.40 and 1 at 2.45 Å) [ZnBr₄ tetrahedron]", "Br1": "1 Zn at 2.45 Å and 5 Cs at 3.58 to 3.90 Å", "Br2": "1 Zn at 2.39 Å and 4 Cs (1 at 3.52, 1 at 3.66 and 2 at 3.80 Å)", "Br3": "1 Zn at 2.40 Å and 5 Cs (4 at 3.63 to 3.77 and 1 at 4.53 Å)"}, "lowest_mixture_of_other_formulas": [{"formula": "Cs3ZnBr5", "space_group": "I4/mcm", "share_of_atoms": 0.643, "formation_energy_eV_per_atom": -1.768, "structure_is_from": "the Materials Project"}, {"formula": "CsZnBr3", "space_group": "C2/m", "share_of_atoms": 0.357, "formation_energy_eV_per_atom": -1.481, "structure_is_from": "OQMD"}], "energy_above_that_mixture_meV_per_atom": -13}, "measured": ["Measured on Cs2ZnBr4 (Pnma): volume 38.24 Å³/atom (diffraction)."], "structure": {"cell": {"a": 7.154, "b": 7.533, "c": 10.225, "beta": 110.48}, "sites": [["Cs", "2e", 0.1587, 0.25, 0.3967], ["Cs", "2e", 0.3028, 0.25, 0.9702], ["Zn", "2e", 0.6676, 0.25, 0.7685], ["Br", "2e", 0.8344, 0.25, 0.023], ["Br", "2e", 0.9021, 0.25, 0.6494], ["Br", "4f", 0.4561, 0.5064, 0.7081]], "relaxed_in": "r²SCAN+rVV10", "before_relaxation": {"source": "a guess, made by putting other elements into another crystal's structure, and relaxing or resizing it with learned potentials", "space_group": "P2_1/m", "cell": {"a": 7.553, "b": 7.655, "c": 10.018, "beta": 109.05}, "sites": [["Cs", "2e", 0.1821, 0.25, 0.4097], ["Cs", "2e", 0.2968, 0.25, 0.9638], ["Zn", "2e", 0.683, 0.25, 0.7768], ["Br", "2e", 0.8379, 0.25, 0.0315], ["Br", "2e", 0.9023, 0.25, 0.6479], ["Br", "4f", 0.4812, 0.5006, 0.716]]}}, "notes_on_the_results": {"notes": ["Another structure of this formula, a measured one (COD 2310916) in space group Pnma, lies 5 meV per atom below the crystal, which counts as a tie, and has nearly the same volume.", "No moments survive from a start with parallel spins.", "The band gap is direct, at Γ."], "on_the_method": {"known_error": "On compounds with a large volume per atom in our tests, it missed measured formation enthalpies by 0.06 eV per atom and volumes by 1.7% on average. Its competing phases and elements may have used any of our builds. Put on one zero, their energies agreed within 0.13 meV per atom in nine of ten, but about one magnetic run in fifty ended in another state."}}, "run_times": {"relaxation_and_ground_state": ["The learned potential PET-MAD, first guess at the structure, which DFT may not use (14 atoms): 16 s on 4 vCPUs (AMD EPYC).", "r²SCAN+rVV10 single point (14 atoms, 3×3×3 k-mesh, spin-polarised): 9 s on 16 vCPUs (Intel Xeon).", "r²SCAN+rVV10 relaxation, 2 runs (14 atoms): 13 s (72 k-points, 2 steps) and 38 s (3×3×3 k-mesh, 6 steps) on 16 vCPUs.", "r²SCAN+rVV10 single point with band energies (14 atoms, 24 k-points, bands at 55 k-points): 10 s on 16 vCPUs (Intel Xeon).", "r²SCAN+rVV10 single point with band energies (14 atoms, 24 k-points, bands at 5 k-points): 17 s on 4 vCPUs (Intel Xeon).", "Together these used 21 vCPU-minutes."]}}